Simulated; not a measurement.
{"formula": "CaZnGa", "space_group": "Pnma", "property": "electric field gradients and quadrupole couplings", "method": {"name": "r²SCAN", "program": "dft", "known_error": "In our tests on 74 crystals, 83 quadrupole couplings of various elements lay typically 10% from the measured ones, and within 25% four times in five, though small ones can be far off."}, "notes": ["The gradients are for atoms at rest. Vzz is the tensor's principal value of largest size. A coupling is the size of eQVzz/h, for the isotope's tabulated quadrupole moment Q (Stone, IAEA, INDC(NDS)-0833, 2021)."], "caution": "Some of these results are doubtful; see the notes after them.", "values": {"sites": {"Ca": {"Vzz_1e21_V_per_m2": 0.74, "asymmetry": 0.03, "isotope": "43Ca", "quadrupole_coupling_size_MHz": 0.725, "highest_NQR_line_MHz": 0.155}, "Zn": {"Vzz_1e21_V_per_m2": 3.89, "asymmetry": 0.17, "isotope": "67Zn", "quadrupole_coupling_size_MHz": 11.5, "highest_NQR_line_MHz": 3.42}, "Ga": {"Vzz_1e21_V_per_m2": 6.38, "asymmetry": 0.04, "Vzz_axis": "at 83° to its shortest bond (to Zn)", "isotope": "69Ga", "quadrupole_coupling_size_MHz": 26.4, "highest_NQR_line_MHz": 13.2}}}, "structure": {"cell": {"a": 7.24, "b": 4.447, "c": 7.708}, "sites": [["Ca", "4c", 0.0005, 0.25, 0.2084], ["Zn", "4c", 0.3061, 0.25, 0.9165], ["Ga", "4c", 0.1974, 0.25, 0.5869]], "relaxed_in": "r²SCAN", "starting_structure": "a calculated one from the Open Quantum Materials Database"}, "ground_state": {"method": "r²SCAN", "program": "dft", "energy_above_hull_meV_per_atom": 5, "magnetic_order": "none"}, "notes_on_the_results": {"notes": ["Among the atoms of Ga, Vzz lies along 2 different directions.", "By Löwdin's projections, Ga's p orbital along the axis of Vzz holds 0.92 electrons, and the two across it 1.07 each on average. These counts move charge from anions to cations, so they compare only between sites with like neighbours, and to about 0.03 electron. In our tests an imbalance of under 0.2 electron followed the gradient poorly.", "At Ca and Zn, a coarser mesh of k-points may change the gradient by up to a quarter, or by 0.04 × 10²¹ V/m² where it is small.", "The remaining notes are on the crystal's structure and ground state.", "The crystal lies 5 meV per atom above another structure of this formula, one from our own calculations in space group Imm2."]}, "run_times": {"this_property": ["r²SCAN single point with electric field gradients, 2 runs (12 atoms): 10 s (360 k-points) and 16 s (720 k-points) on 16 vCPUs (AMD EPYC).", "r²SCAN single point (12 atoms, 360 k-points): 16 s on 16 vCPUs (AMD EPYC).", "Together these used 11 vCPU-minutes."]}}